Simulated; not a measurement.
{"material": "amorphous Ge₄₈Te₂₉Se₂₃", "nominal_atomic_percent": {"Ge": 48.0, "Se": 23.0, "Te": 29.0}, "how_its_cells_were_made": "A learned potential (a NEP) cooled 6 melts of about 100 atoms (starting temperature 1200 K) at 0.7 K/ps, under 0.3 GPa, and another, PET-MAD, annealed them. VASP, in r²SCAN+rVV10 without spin, then relaxed each glass's atoms and volume at 0 K. The melts were cooled under a load, which was chosen to bring six trial glasses near their measured densities. So fast a quench leaves more disorder than a real glass has, and the composition may really crystallise or unmix.", "cell": "Number 1 of 6. One cell's values scatter about the glass's.", "atoms_in_the_cell": {"Ge": 48, "Se": 23, "Te": 29}, "structure": {"method": "A learned potential's quench, last relaxed in r²SCAN+rVV10 by our DFT code.", "cubic_cell_side_angstrom": 14.146, "positions_angstrom": {"Ge": [[7.37, 9.55, 10.61], [3.55, 9.31, 12.36], [9.42, 13.74, 5.09], [8.45, 9.0, 3.06], [1.98, 1.35, 9.11], [10.82, 6.54, 12.12], [5.48, 6.49, 12.68], [1.7, 12.01, 10.47], [6.7, 11.45, 6.49], [10.7, 7.78, 0.24], [0.3, 9.69, 13.59], [6.3, 4.52, 14.09], [1.96, 7.44, 11.66], [12.7, 13.83, 9.03], [12.88, 0.94, 2.42], [14.02, 5.26, 13.78], [6.95, 6.05, 9.26], [4.87, 13.13, 13.94], [7.92, 9.79, 13.62], [6.65, 0.03, 10.17], [4.94, 1.21, 1.22], [7.0, 1.11, 7.42], [9.11, 0.97, 9.95], [6.08, 6.54, 4.59], [1.14, 4.26, 5.65], [13.62, 11.23, 1.42], [0.13, 3.16, 2.11], [9.03, 14.14, 2.53], [4.24, 8.92, 8.71], [2.37, 13.67, 3.31], [1.31, 7.72, 6.79], [2.22, 4.97, 2.47], [3.29, 9.88, 2.06], [4.19, 2.32, 11.97], [12.55, 1.67, 7.3], [10.28, 3.2, 10.36], [9.53, 8.1, 7.15], [9.99, 11.76, 8.44], [13.0, 9.91, 9.73], [5.34, 4.16, 8.08], [9.21, 3.76, 6.12], [8.48, 1.45, 13.22], [2.03, 12.26, 7.6], [12.83, 6.49, 4.09], [12.11, 10.26, 4.97], [1.05, 12.65, 5.12], [11.09, 11.47, 1.86], [12.72, 5.33, 8.23]], "Se": [[4.83, 10.5, 10.63], [5.2, 8.55, 13.93], [7.38, 12.02, 8.89], [1.22, 6.51, 4.16], [0.91, 1.69, 7.05], [13.63, 11.29, 11.69], [1.12, 5.43, 7.88], [4.1, 6.47, 10.71], [9.99, 1.81, 4.06], [6.71, 3.25, 6.15], [6.81, 13.78, 5.41], [3.54, 0.09, 12.16], [9.55, 1.11, 7.57], [7.58, 6.99, 11.47], [12.6, 3.07, 9.56], [0.41, 2.92, 13.82], [4.04, 3.28, 0.05], [0.47, 0.06, 10.56], [6.99, 8.31, 8.13], [12.95, 11.62, 8.0], [2.47, 10.99, 13.73], [8.33, 7.57, 0.76], [13.2, 6.25, 11.72]], "Te": [[7.36, 13.14, 12.69], [12.82, 13.77, 4.8], [12.33, 5.03, 1.65], [10.3, 9.33, 9.79], [10.7, 10.35, 13.51], [7.46, 2.04, 1.58], [0.75, 13.69, 1.18], [1.42, 8.9, 9.33], [11.76, 8.68, 2.66], [4.33, 6.08, 6.49], [5.84, 9.0, 3.92], [12.45, 4.09, 5.67], [10.31, 3.99, 12.85], [10.79, 13.28, 10.82], [3.91, 14.08, 8.17], [12.7, 8.14, 6.58], [1.95, 6.68, 0.4], [8.68, 6.2, 4.73], [4.42, 12.18, 2.88], [2.57, 3.54, 10.36], [0.9, 10.36, 3.6], [10.95, 14.11, 0.66], [6.67, 3.03, 11.57], [7.68, 11.29, 1.7], [3.92, 10.65, 6.62], [9.47, 10.4, 5.66], [9.47, 5.15, 8.69], [3.63, 1.79, 3.48], [5.03, 5.12, 2.64]]}}, "density": {"method": "The volume that VASP's r²SCAN+rVV10 gave after the learned potential's quench.", "known_error": "It was about 4% under the measured density in 32 chalcogenide glasses and films.", "g_per_cm3": 5.28}, "thermal_conductivity": {"method": "Calculated by the harmonic theory of Allen and Feldman, in r²SCAN+rVV10 without spin, by our plane-wave PAW DFT code. That relaxed the cell's atoms again at its volume, to 0.003 eV/Å, and found its force constants by perturbation theory, at 300 eV and Γ. They were interpolated to 4×4×4 wavevectors. The long-ranged forces of the Born charges are left out in this cell, where the filled and empty levels at that k-point, which may be a defect's, lie within 0.5 eV, and the levels there are smeared by 0.05 eV. A mode's diffusivity sums its couplings to the others by the heat flux, and we gave that sum's delta function a Gaussian's standard deviation of 0.35 meV, which is four spacings of the lower half of the modes. The modes have Bose–Einstein statistics, and the structure is frozen at every temperature. Anharmonicity, the long free paths of sound waves, any electrons' heat and a film's interfaces are left out.", "known_error": "It usually reads low, and it failed its check on changes. For about 35 chalcogenide glasses and films at room temperature, it gave a median of about 0.75 of the measured value, and 0.6 to 1.15 for eight in ten. Most bulk selenides read about 0.7, as did Ge₂Sb₂Te₅, the best-measured film, while one laboratory's films and two Te-rich glasses mostly read high. It followed the changes among bulk Ge–Ga–Se glasses, but among like tellurides it did worse than assuming none. Other temperatures are unchecked, and many such glasses soften or crystallise below 600 K.", "cautions": ["Some of these results are doubtful; see the notes after them."], "at_300_k_w_per_m_k": 0.204, "along_x_y_and_z_at_300_k_w_per_m_k": [0.216, 0.208, 0.187], "by_temperature_w_per_m_k": {"100 K": 0.186, "150 K": 0.197, "200 K": 0.201, "250 K": 0.203, "300 K": 0.204, "400 K": 0.205, "500 K": 0.205, "600 K": 0.206}, "notes_on_the_results": {"cautions": ["In this cell, some interpolated modes away from Γ are imaginary, and are left out."]}}, "run_times": ["r²SCAN+rVV10 relaxation, perturbation theory and Allen–Feldman sums in our DFT code (100 atoms): 956 s on 16 vCPUs (AMD EPYC)."]}